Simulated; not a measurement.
{"formula": "BaAgCu2Cl6", "space_group": "P-1", "property": "electric field gradients and quadrupole couplings", "method": {"name": "r²SCAN+U+rVV10 (U = 3 eV on Cu)", "program": "dft", "known_error": "In our tests on 74 crystals, none a known magnet or with a U, 83 quadrupole couplings lay typically 10% from the measured ones, but small ones can be far off, and in four salts with nearly degenerate d orbitals Fe's Mössbauer splittings were mostly 1.6 to 3 times too large."}, "notes": ["The gradients are for atoms at rest. Vzz is the tensor's principal value of largest size. A coupling is the size of eQVzz/h, for the isotope's tabulated quadrupole moment Q (Stone, IAEA, INDC(NDS)-0833, 2021). A site's number counts its element's sites in the structure's order.", "The gradients are those of the magnetic state, whose order, uneven filling of the orbitals or slight distortion can give a site a gradient or an asymmetry that the structure's symmetry forbids. Where it makes a site's atoms differ, the largest is given. An NQR line leaves out the hyperfine field of that order, which would split it.", "The remaining notes are on the crystal's structure and ground state.", "r²SCAN+U+rVV10 can choose the wrong magnetic order, or give one to a crystal that really has none."], "caution": "Some of these results are doubtful; see the notes after them.", "structure": {"cell": {"a": 6.55, "b": 6.921, "c": 7.265, "alpha": 92.66, "beta": 113.43, "gamma": 115.25}, "sites": [["Ag", "1a", 0, 0, 0], ["Ba", "1g", 0, 0.5, 0.5], ["Cu", "2i", 0.4963, 0.2626, 0.7731], ["Cl", "2i", 0.1893, 0.7839, 0.2323], ["Cl", "2i", 0.1905, 0.956, 0.7664], ["Cl", "2i", 0.4542, 0.404, 0.2335]], "relaxed_in": "r²SCAN+U+rVV10 (U = 3 eV on Cu)", "starting_structure": "a calculated one from the Alexandria database"}, "values": {"sites": {"Ag": {"Vzz_1e21_V_per_m2": -1.81, "asymmetry": 0.86}, "Ba": {"Vzz_1e21_V_per_m2": 5.34, "asymmetry": 0.97, "isotope": "137Ba", "quadrupole_coupling_size_MHz": 30.5, "highest_NQR_line_MHz": 17.4}, "Cu": {"Vzz_1e21_V_per_m2": 4.33, "asymmetry": 0.5, "Vzz_axis": "at 82° to its shortest bond (to Cl)", "isotope": "63Cu", "quadrupole_coupling_size_MHz": 23.0, "highest_NQR_line_MHz": 12.0}, "Cl1": {"Vzz_1e21_V_per_m2": 11.0, "asymmetry": 0.71, "isotope": "35Cl", "quadrupole_coupling_size_MHz": 21.7, "highest_NQR_line_MHz": 11.7}, "Cl2": {"Vzz_1e21_V_per_m2": -9.86, "asymmetry": 0.93, "isotope": "35Cl", "quadrupole_coupling_size_MHz": 19.5, "highest_NQR_line_MHz": 11.1}, "Cl3": {"Vzz_1e21_V_per_m2": 8.58, "asymmetry": 0.65, "isotope": "35Cl", "quadrupole_coupling_size_MHz": 16.9, "highest_NQR_line_MHz": 9.05}}}, "ground_state": {"method": "r²SCAN+U+rVV10", "program": "dft", "energy_above_hull_meV_per_atom": 116, "magnetic_order": "ferromagnetic", "kind_of_order_is_decided_in_this_method": false}, "notes_on_the_results": {"notes": ["By Löwdin's projections, Cu's d orbitals hold 9.72 electrons, and dxy + dx²−y² − (dxz + dyz)/2 − dz² is −0.16, with z along the axis of Vzz. These counts move charge from anions to cations, so they compare only between sites with like neighbours, and to about 0.03 electron. A positive imbalance makes Vzz more positive, but uneven p orbitals, which aren't counted, often outweigh it.", "At Ag, Ba, Cl1, Cl2 and Cl3, a coarser mesh of k-points may change the gradient by up to a quarter, or by 0.04 × 10²¹ V/m² where it is small.", "Where the asymmetry is near 1, Vzz's sign and axis say little.", "The remaining notes are on the crystal's structure and ground state.", "The crystal's relaxation began in space group R-3 with 10 atoms in the primitive cell, and didn't keep that symmetry.", "The magnetic order is undecided, since the lowest states are too close to rank with confidence.", "The electrons with a U may settle in several states, and this is the lowest that a search found in this cell.", "The crystal comes out as a metal with its U, which suits insulators: a U favours moments, and an order of charges or orbitals that would open a gap can be missed."]}, "run_times": {"this_property": ["r²SCAN+U+rVV10 single point with electric field gradients, 2 runs (20 atoms, spin-polarised): 4.7 min (378 k-points) and 10 min (196 k-points) on 16 vCPUs.", "r²SCAN+U+rVV10 single point (20 atoms, 256 k-points, spin-polarised): 5.3 min on 16 vCPUs (Intel Xeon).", "Together these used 5.4 vCPU-hours."]}}